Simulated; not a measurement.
{"formula": "Ba2TaN3", "space_group": "Cmcm", "property": "Bader charges", "method": {"name": "r²SCAN, with Bader's analysis of the density", "program": "our DFT code", "known_error": "In our tests on over 100 crystals, our DFT code's and VASP's mean charges of an element differed by 0.01 e in the median, and by about 0.3 e at most, in perchlorates, where our DFT code's match a calculation with all the electrons."}, "notes": ["A Bader charge is not an oxidation state: in a salt it's usually smaller, and in an alloy it also counts how the atoms share the space.", "Our own script averages the atoms' charges, and gives any maximum of the density on a bond between two like atoms of a non-metal or metalloid to those atoms.", "The values leave out spin–orbit coupling.", "The remaining notes are on the crystal's structure and ground state.", "One of its competing phases is an azide, and r²SCAN makes azides too stable beside N₂. So an azide can seem stable though the real one would release energy by giving off N₂.", "The gap in r²SCAN is typically 20 to 30% too narrow, by our tests."], "values": {"mean_charges_e": {"Ba": 1.41, "Ta": 2.36, "N": -1.73}, "mean_basin_volumes_Å3": {"Ba": 27.2, "Ta": 12.7, "N": 19.8}}, "structure": {"cell": {"a": 12.112, "b": 6.783, "c": 6.166}, "sites": [["Ba", "8g", 0.154, 0.2842, 0.25], ["Ta", "4c", 0, 0.8219, 0.25], ["N", "4a", 0, 0, 0], ["N", "8g", 0.1348, 0.672, 0.25]], "relaxed_in": "r²SCAN", "starting_structure": "a guess, made by putting other elements into another crystal's structure, and relaxing or resizing it with learned potentials"}, "ground_state": {"method": "r²SCAN", "program": "our DFT code", "energy_above_hull_meV_per_atom": 35, "magnetic_order": "none"}, "notes_on_the_results": {"notes": ["The remaining notes are on the crystal's structure and ground state.", "The crystal lies 35 meV per atom above another structure of this formula, one from the Materials Project in space group C2/c."]}, "run_times": {"this_property": ["Our DFT code, r²SCAN single point with Bader charges (12 atoms, 144 k-points): 21 s on 4 vCPUs (AMD EPYC)."]}}